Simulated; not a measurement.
{"formula": "CaLaAu4", "space_group": "I-4m2", "property": "orbital make-up of the electronic states", "method": {"name": "r²SCAN, with Löwdin's projections of the states", "program": "our DFT code", "known_error": "In our tests on 61 crystals, our DFT code and VASP agreed within 0.05 eV on a centre and 1 point on a share nine times in ten, but another choice of orbitals often changes a share by 10 to 60% of itself, and typically moves a centre by 0.1 eV, or by 0.3 for an early metal's d and 0.7 for a metal's p."}, "notes": ["Our DFT code projects the states on free atoms' orbitals, made orthogonal by Löwdin's method, and our own script averages over energy, so counts and shares are approximate.", "A shell's centre is the mean energy of the middle 80% of its filled states, over all its element's atoms, and its marks are the means around their 10% and 90% points. Its count includes its share of the bonds, so a formally empty shell has one too.", "Energies are from the Fermi level, and states are counted down to −12 eV, or −17 for La 5d. A shell may have gaps between its marks, so its centre is a mean and needn't be a level. Weight in a distant band can pull a mark far out, and the centre too.", "Densities of states are of both spins, and are converged to about 5%, except beside narrow peaks and in dips. Those at the Fermi level are averaged over about 0.1 eV, so beside a steep edge they take in its tail.", "The empty d shell of Ca is projected on for the shares, and not for the counts.", "The d shells of Ca and La are wide enough to take in part of the neighbours' states, so their weight in the filled states and at the Fermi level can be too high.", "The f shell of La is empty in the free atom, so its count is mixed in from other states, and its weight in the filled states and at the Fermi level depends much on the projection.", "These states are calculated without spin–orbit coupling, which would split Au 5d."], "caution": "Some of these results are doubtful; see the notes after them.", "structure": {"cell": {"a": 4.036, "c": 18.142}, "sites": [["Ca", "2a", 0, 0, 0], ["La", "2c", 0, 0.5, 0.25], ["Au", "4e", 0, 0, 0.4263], ["Au", "4f", 0, 0.5, 0.6731]], "relaxed_in": "r²SCAN", "starting_structure": "a calculated one from the Alexandria database"}, "values": {"filled_shells": {"La 5d": {"electrons_per_atom": 2.2, "centre_eV": -2.91, "lower_mark_eV": -6.0, "upper_mark_eV": -0.2}, "La 4f": {"electrons_per_atom": 0.2, "centre_eV": -2.78, "lower_mark_eV": -5.5, "upper_mark_eV": -0.2}, "Au 5d": {"electrons_per_atom": 9.7, "centre_eV": -4.67, "lower_mark_eV": -6.1, "upper_mark_eV": -3.2}}, "states_at_the_fermi_level_per_eV_per_atom": 0.41, "mean_states_per_eV_per_atom_in_ranges_from_the_fermi_level": {"−1.5 to 0 eV": 0.33, "−0.3 to 0 eV": 0.44, "0 to 0.3 eV": 0.42, "0 to 1.5 eV": 0.65}, "shares_at_the_fermi_level_percent": {"La 5d": 35, "Ca 3d": 12, "Au 5d": 8, "La 4f": 3, "the rest": 42}, "states_at_the_fermi_level_per_eV_per_atom_of_its_element": {"Ca 3d": 0.29, "La 5d": 0.85, "La 4f": 0.079, "Au 5d": 0.048}}, "ground_state": {"method": "r²SCAN", "program": "our DFT code", "energy_above_hull_meV_per_atom": 58, "magnetic_order": "none"}, "notes_on_the_results": {"notes": ["Within 1.5 eV of the Fermi level the density of states, per eV and atom and averaged over about 0.1 eV, is highest (1.51) at the upper end of that range. Within 1.5 eV of the Fermi level it is lowest (0.19) at −0.80 eV.", "The rest of the states lies in shells that aren't named, such as most elements' outer s, or in no orbital, as between the atoms. At the Fermi level it is so large that the named shells are a poor description. Most metals' empty p shells aren't projected on, so their neighbours' counts and shares take in part of that weight.", "The remaining notes are on the crystal's structure and ground state.", "The crystal lies 58 meV per atom above another structure of this formula, one from OQMD in space group Imm2."]}, "run_times": {"this_property": ["Our DFT code, r²SCAN single point with density of states, 2 runs (6 atoms, 9×9×9 k-mesh, 17×17×17 k-mesh for the density of states): 22 to 28 s each on 16 vCPUs (AMD EPYC).", "Of these, the runs added for the analysis of the shells (methods run: r²SCAN) used 5.9 vCPU-minutes.", "Of these, the runs added for the analysis of the Fermi level (methods run: r²SCAN) used 7.5 vCPU-minutes.", "A calculation may also rest on runs that weren't added for it."]}}